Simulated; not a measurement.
{"material": "amorphous La₁O₀.₉₁N₀.₃₉ on SiGe", "family": "amorphous insulators on silicon, germanium and other cubic channels", "design": {"channel": "SiGe", "host": "La", "guest": null, "share": 0.4, "nitrogen": 0.3}, "what": "one periodic stack of amorphous La₁O₀.₉₁N₀.₃₉ and SiGe(001), with two interfaces", "formula": "La47Ge44N23O52Si44", "method": "A stack is periodic, with two abrupt interfaces on SiGe(001), and has no native oxide, interlayer, hydrogen or fixed charge. The insulator has just enough extra anions to take the electrons of the faces' cut bonds. The channel is an unstrained, ordered cell of eight atoms, and not a random alloy. The insulator was melted and quenched between the faces by the learned potential PET-MAD, with every mass set to 25 u, under restraints that keep the channel whole, its back bonds free of anions, the anions apart and the film unpolarised. Then r²SCAN relaxed it for up to about eight steps at one k-point, with the channel's inner planes held, and lined up the two sides by the potentials at their atoms. The insulator's edges are medians over 6 cells of the glass alone, which PET-MAD quenched and r²SCAN relaxed. They are from PBE0 with 1/ε∞ of exact exchange, in one snapshot of PET-MAD's zero-point and 300 K vibrations. The channel's edges are HSE06's at r²SCAN's lattice, with the valence edge raised as spin–orbit coupling raises r²SCAN's. The code is our DFT code, but for the channel's lattice and spin–orbit shift and the glass's ε∞, which are VASP's.", "check_against_measurements": {"summary": "This method failed its check, against internal photoemission from one group on 12 channels and photoemission from seven groups on silicon. Between channels, a change in the insulator's conduction edge over the channel's valence edge was 0.68 eV off (root mean square), where 0.5 was allowed and predicting no change gives 0.70. A change of insulator was 0.69 eV off for electrons, against 0.64, and 0.87 for holes, against 0.92. Without silica, both were about twice as far off as predicting no change. Against internal photoemission, the conduction edges of insulators other than silica lay 0.5 eV too low on silicon, on average, and 0.5 eV too high on germanium. Barriers for holes were 0.7 eV too high on average, and Al₂O₃'s and HfO₂'s on silicon 0.9 to 2.3 eV too high. Nine of the alloy channels weren't compared, SiGe among them. The channel's gap, which the barrier for electrons subtracts, is unchecked, as are the density, the permittivity and the bonds.", "properties": {}}, "caveats": ["The potential feels no long-range field, and it sets where the ions near the interface end up, and so the interface's dipole. Melting eight pairs again in r²SCAN moved their mean barriers by up to 0.7 eV, and the standard errors leave that out.", "A stack has a gap if r²SCAN gives it over 0.3 eV at its one k-point. The others are averaged in, and the mean is unsound if they are the majority.", "By our own rule, a cell is partly crystallised if its cations' strongest Bragg peak is over half a perfect crystal's. Glassy ones have 0.15 to 0.4 of it, and some lie between.", "The hybrid's gaps of these glasses can miss those of real films by about 2 eV either way. Silica's is 9.9 eV against a measured 8.9 (Afanas'ev and Stesmans, 2000)."], "this_stack": {"electron_barrier_ev": 0.669, "hole_barrier_ev": 1.248, "r2scan_gap_at_one_k_point_ev": 0.477}, "mean_of_all_stacks": {"electron_barrier_ev": null, "hole_barrier_ev": null, "percent_with_a_gap": 40.0}, "partly_crystallised": false, "strongest_bragg_peak_of_the_cations": 0.237, "mean_atom_of_the_channel_faces": {"bonds_to_insulator_anions": 1.938, "bonds_to_insulator_cations": 0.0, "bonds_along_the_face": 0.0, "share_with_under_four_bonds": 0.125}, "largest_force_left_ev_angstrom": 0.196, "quench_ps": 13.8, "structure_from_learned_potential": {"lattice_angstrom": [[11.106, 0.0, 0.0], [0.0, 11.106, 0.0], [0.0, 0.0, 34.273]], "sites_fractional": [["Si", 0.965, 0.9672, 0.4072], ["Ge", 0.2599, 0.2818, 0.4111], ["Si", 0.0131, 0.5135, 0.4075], ["Ge", 0.2268, 0.7293, 0.4081], ["Si", 0.514, 0.0176, 0.4051], ["Ge", 0.7235, 0.2253, 0.4052], ["Si", 0.482, 0.4761, 0.4103], ["Ge", 0.7444, 0.7481, 0.4042], ["Si", 0.1173, 0.3757, 0.3663], ["Ge", 0.3728, 0.1341, 0.3668], ["Si", 0.1143, 0.8709, 0.3666], ["Ge", 0.3817, 0.6231, 0.368], ["Si", 0.613, 0.3708, 0.3655], ["Ge", 0.8766, 0.1203, 0.3658], ["Si", 0.6203, 0.8767, 0.363], ["Ge", 0.8755, 0.6212, 0.3645], ["Si", 0.0024, 0.247, 0.3255], ["Ge", 0.2442, 0.0014, 0.327], ["Si", 0.0009, 0.7474, 0.3241], ["Ge", 0.2473, 0.5015, 0.326], ["Si", 0.499, 0.2473, 0.3238], ["Ge", 0.7467, 0.0006, 0.3236], ["Si", 0.5006, 0.7478, 0.3249], ["Ge", 0.7425, 0.4965, 0.3254], ["Si", 0.1223, 0.125, 0.2835], ["Ge", 0.3778, 0.375, 0.2835], ["Si", 0.1223, 0.625, 0.2835], ["Ge", 0.3778, 0.875, 0.2835], ["Si", 0.6223, 0.125, 0.2835], ["Ge", 0.8778, 0.375, 0.2835], ["Si", 0.6223, 0.625, 0.2835], ["Ge", 0.8778, 0.875, 0.2835], ["Si", 0.0027, 0.0, 0.243], ["Ge", 0.2472, 0.25, 0.243], ["Si", 0.0027, 0.5, 0.243], ["Ge", 0.2472, 0.75, 0.243], ["Si", 0.5027, 0.0, 0.243], ["Ge", 0.7472, 0.25, 0.243], ["Si", 0.5027, 0.5, 0.243], ["Ge", 0.7472, 0.75, 0.243], ["Si", 0.1223, 0.375, 0.2025], ["Ge", 0.3778, 0.125, 0.2025], ["Si", 0.1223, 0.875, 0.2025], ["Ge", 0.3778, 0.625, 0.2025], ["Si", 0.6223, 0.375, 0.2025], ["Ge", 0.8778, 0.125, 0.2025], ["Si", 0.6223, 0.875, 0.2025], ["Ge", 0.8778, 0.625, 0.2025], ["Si", 0.0027, 0.25, 0.162], ["Ge", 0.2472, 0.0, 0.162], ["Si", 0.0027, 0.75, 0.162], ["Ge", 0.2472, 0.5, 0.162], ["Si", 0.5027, 0.25, 0.162], ["Ge", 0.7472, 0.0, 0.162], ["Si", 0.5027, 0.75, 0.162], ["Ge", 0.7472, 0.5, 0.162], ["Si", 0.1223, 0.125, 0.1215], ["Ge", 0.3778, 0.375, 0.1215], ["Si", 0.1223, 0.625, 0.1215], ["Ge", 0.3778, 0.875, 0.1215], ["Si", 0.6223, 0.125, 0.1215], ["Ge", 0.8778, 0.375, 0.1215], ["Si", 0.6223, 0.625, 0.1215], ["Ge", 0.8778, 0.875, 0.1215], ["Si", 0.0091, 0.9902, 0.0827], ["Ge", 0.2458, 0.2566, 0.0807], ["Si", 0.001, 0.5082, 0.0801], ["Ge", 0.2502, 0.747, 0.0794], ["Si", 0.5013, 0.0036, 0.0794], ["Ge", 0.7577, 0.2434, 0.0774], ["Si", 0.509, 0.4991, 0.08], ["Ge", 0.7464, 0.7493, 0.0792], ["Si", 0.1265, 0.3909, 0.04], ["Ge", 0.3746, 0.1339, 0.0385], ["Si", 0.1195, 0.87, 0.0389], ["Ge", 0.391, 0.631, 0.0393], ["Si", 0.6333, 0.3781, 0.0379], ["Ge", 0.8965, 0.1018, 0.0367], ["Si", 0.6338, 0.889, 0.039], ["Ge", 0.8791, 0.6281, 0.0366], ["Si", 0.0257, 0.2891, 0.99], ["Ge", 0.1877, 0.0523, 0.0063], ["Si", 0.9767, 0.7771, 0.9952], ["Ge", 0.2694, 0.4983, 0.9972], ["Si", 0.4914, 0.2754, 0.9989], ["Ge", 0.7697, 0.9936, 0.9908], ["Si", 0.5047, 0.7721, 0.0003], ["Ge", 0.7869, 0.4722, 0.9923], ["O", 0.3962, 0.2586, 0.5934], ["N", 0.0309, 0.1364, 0.0007], ["N", 0.3817, 0.0681, 0.5252], ["O", 0.9242, 0.1541, 0.6136], ["La", 0.3138, 0.8856, 0.6678], ["N", 0.1254, 0.5031, 0.6969], ["La", 0.7427, 0.4882, 0.4772], ["La", 0.012, 0.7285, 0.4754], ["O", 0.5992, 0.1047, 0.6819], ["O", 0.8456, 0.9931, 0.6872], ["O", 0.1123, 0.3081, 0.9512], ["N", 0.6248, 0.1097, 0.4258], ["N", 0.1133, 0.8811, 0.7088], ["O", 0.9781, 0.2293, 0.7072], ["La", 0.8727, 0.8514, 0.7378], ["O", 0.4872, 0.2528, 0.7818], ["La", 0.1529, 0.6527, 0.7423], ["La", 0.2913, 0.5469, 0.6575], ["N", 0.458, 0.9628, 0.4474], ["N", 0.8857, 0.8796, 0.9727], ["O", 0.8626, 0.8684, 0.4231], ["O", 0.7953, 0.4322, 0.6614], ["O", 0.2306, 0.8039, 0.8058], ["La", 0.7663, 0.3221, 0.911], ["La", 0.5889, 0.6856, 0.8505], ["O", 0.1808, 0.9675, 0.6194], ["O", 0.579, 0.4385, 0.8816], ["La", 0.8691, 0.4547, 0.7265], ["La", 0.6663, 0.9031, 0.6497], ["La", 0.9019, 0.1584, 0.7684], ["O", 0.5573, 0.2951, 0.5188], ["N", 0.4756, 0.9645, 0.618], ["O", 0.7418, 0.2468, 0.736], ["La", 0.5324, 0.4196, 0.5672], ["N", 0.6115, 0.707, 0.614], ["O", 0.6847, 0.1809, 0.8641], ["La", 0.8566, 0.3417, 0.5822], ["O", 0.2442, 0.1532, 0.6856], ["O", 0.9505, 0.4663, 0.4484], ["La", 0.7641, 0.7534, 0.9275], ["La", 0.7645, 0.72, 0.5608], ["O", 0.9927, 0.9422, 0.7856], ["N", 0.2514, 0.7705, 0.4595], ["O", 0.4118, 0.8605, 0.9761], ["O", 0.4176, 0.0994, 0.8856], ["O", 0.1315, 0.1653, 0.8815], ["O", 0.9313, 0.2388, 0.5286], ["La", 0.2441, 0.9803, 0.4747], ["N", 0.2546, 0.5471, 0.9464], ["N", 0.1062, 0.965, 0.5347], ["O", 0.9446, 0.3652, 0.7859], ["O", 0.3832, 0.7139, 0.8832], ["La", 0.4518, 0.2025, 0.4717], ["N", 0.9115, 0.8351, 0.5888], ["La", 0.2959, 0.584, 0.4873], ["O", 0.4711, 0.5967, 0.7992], ["La", 0.3665, 0.9064, 0.8529], ["La", 0.1973, 0.9764, 0.7614], ["O", 0.7386, 0.4843, 0.5486], ["O", 0.2932, 0.7255, 0.6191], ["La", 0.4818, 0.44, 0.7514], ["La", 0.03, 0.0325, 0.9227], ["O", 0.577, 0.6936, 0.9677], ["O", 0.8159, 0.683, 0.4945], ["O", 0.1236, 0.6467, 0.5231], ["La", 0.7176, 0.9718, 0.8461], ["O", 0.1572, 0.8782, 0.8924], ["La", 0.2361, 0.1051, 0.5703], ["O", 0.909, 0.9612, 0.876], ["O", 0.6773, 0.2616, 0.5997], ["N", 0.6153, 0.8811, 0.9007], ["N", 0.8955, 0.3545, 0.9742], ["N", 0.1155, 0.6133, 0.4236], ["N", 0.4555, 0.4216, 0.6797], ["O", 0.0392, 0.7021, 0.9584], ["O", 0.5603, 0.5331, 0.446], ["O", 0.4054, 0.9481, 0.7321], ["La", 0.5166, 0.5102, 0.9411], ["O", 0.3844, 0.3719, 0.9835], ["La", 0.5266, 0.0141, 0.9411], ["La", 0.4528, 0.7797, 0.5778], ["O", 0.3465, 0.6846, 0.7066], ["La", 0.9956, 0.2391, 0.4657], ["La", 0.2505, 0.7641, 0.9406], ["O", 0.2386, 0.4683, 0.7792], ["La", 0.6547, 0.9137, 0.4708], ["N", 0.536, 0.8618, 0.8147], ["La", 0.0237, 0.8211, 0.8422], ["La", 0.0429, 0.048, 0.6649], ["La", 0.6309, 0.5667, 0.6687], ["La", 0.2851, 0.2376, 0.9217], ["O", 0.4276, 0.5872, 0.5398], ["N", 0.7368, 0.5181, 0.9427], ["N", 0.3718, 0.3917, 0.4315], ["La", 0.7758, 0.2108, 0.6695], ["O", 0.9435, 0.6432, 0.7628], ["O", 0.0826, 0.5948, 0.8584], ["La", 0.5029, 0.2673, 0.8489], ["N", 0.2149, 0.2064, 0.4562], ["La", 0.9001, 0.5437, 0.827], ["La", 0.0417, 0.5036, 0.9273], ["La", 0.1138, 0.795, 0.5781], ["La", 0.903, 0.0231, 0.5565], ["La", 0.1671, 0.3123, 0.7257], ["O", 0.1297, 0.177, 0.7801], ["O", 0.7868, 0.289, 0.4485], ["La", 0.2875, 0.5718, 0.8379], ["O", 0.7488, 0.0041, 0.7739], ["N", 0.6881, 0.9337, 0.5369], ["La", 0.5561, 0.097, 0.565], ["N", 0.8044, 0.713, 0.8546], ["O", 0.6607, 0.7847, 0.7045], ["O", 0.0174, 0.0231, 0.4474], ["O", 0.2274, 0.0446, 0.955], ["O", 0.9326, 0.3916, 0.8773], ["La", 0.4997, 0.7697, 0.7523], ["La", 0.4286, 0.2089, 0.6565], ["La", 0.5778, 0.0905, 0.749], ["O", 0.5453, 0.2403, 0.9553], ["O", 0.2999, 0.364, 0.8644], ["O", 0.6665, 0.5273, 0.7352], ["La", 0.1143, 0.3018, 0.8332]]}, "structure_after_r2scan": {"lattice_angstrom": [[11.106, 0.0, 0.0], [0.0, 11.106, 0.0], [0.0, 0.0, 34.273]], "sites_fractional": [["Si", 0.9632, 0.965, 0.4059], ["Ge", 0.2537, 0.2856, 0.4121], ["Si", 0.0149, 0.5135, 0.4093], ["Ge", 0.2221, 0.726, 0.4124], ["Si", 0.5159, 0.0155, 0.4054], ["Ge", 0.723, 0.2274, 0.4076], ["Si", 0.4828, 0.4746, 0.4109], ["Ge", 0.7421, 0.7446, 0.4052], ["Si", 0.1182, 0.3798, 0.3647], ["Ge", 0.3699, 0.1321, 0.3665], ["Si", 0.1157, 0.8681, 0.3669], ["Ge", 0.3805, 0.6262, 0.3699], ["Si", 0.6144, 0.3712, 0.3657], ["Ge", 0.8763, 0.124, 0.3664], ["Si", 0.6218, 0.8758, 0.3624], ["Ge", 0.8754, 0.6206, 0.3646], ["Si", 0.0025, 0.2483, 0.3253], ["Ge", 0.2431, 0.9991, 0.3266], ["Si", 0.0013, 0.745, 0.3246], ["Ge", 0.2505, 0.5042, 0.3263], ["Si", 0.4987, 0.247, 0.3246], ["Ge", 0.7468, 0.0018, 0.3241], ["Si", 0.4994, 0.7483, 0.3251], ["Ge", 0.7432, 0.4957, 0.3252], ["Si", 0.1223, 0.125, 0.2835], ["Ge", 0.3778, 0.375, 0.2835], ["Si", 0.1223, 0.625, 0.2835], ["Ge", 0.3778, 0.875, 0.2835], ["Si", 0.6223, 0.125, 0.2835], ["Ge", 0.8778, 0.375, 0.2835], ["Si", 0.6223, 0.625, 0.2835], ["Ge", 0.8778, 0.875, 0.2835], ["Si", 0.0027, 0.0, 0.243], ["Ge", 0.2472, 0.25, 0.243], ["Si", 0.0027, 0.5, 0.243], ["Ge", 0.2472, 0.75, 0.243], ["Si", 0.5027, 0.0, 0.243], ["Ge", 0.7472, 0.25, 0.243], ["Si", 0.5027, 0.5, 0.243], ["Ge", 0.7472, 0.75, 0.243], ["Si", 0.1223, 0.375, 0.2025], ["Ge", 0.3778, 0.125, 0.2025], ["Si", 0.1223, 0.875, 0.2025], ["Ge", 0.3778, 0.625, 0.2025], ["Si", 0.6223, 0.375, 0.2025], ["Ge", 0.8778, 0.125, 0.2025], ["Si", 0.6223, 0.875, 0.2025], ["Ge", 0.8778, 0.625, 0.2025], ["Si", 0.0027, 0.25, 0.162], ["Ge", 0.2472, 0.0, 0.162], ["Si", 0.0027, 0.75, 0.162], ["Ge", 0.2472, 0.5, 0.162], ["Si", 0.5027, 0.25, 0.162], ["Ge", 0.7472, 0.0, 0.162], ["Si", 0.5027, 0.75, 0.162], ["Ge", 0.7472, 0.5, 0.162], ["Si", 0.1223, 0.125, 0.1215], ["Ge", 0.3778, 0.375, 0.1215], ["Si", 0.1223, 0.625, 0.1215], ["Ge", 0.3778, 0.875, 0.1215], ["Si", 0.6223, 0.125, 0.1215], ["Ge", 0.8778, 0.375, 0.1215], ["Si", 0.6223, 0.625, 0.1215], ["Ge", 0.8778, 0.875, 0.1215], ["Si", 0.0034, 0.9937, 0.0839], ["Ge", 0.2445, 0.2574, 0.0809], ["Si", 0.9993, 0.5083, 0.0808], ["Ge", 0.2494, 0.7473, 0.0804], ["Si", 0.4981, 0.0054, 0.0794], ["Ge", 0.7555, 0.2453, 0.078], ["Si", 0.5086, 0.5, 0.0798], ["Ge", 0.7443, 0.7492, 0.0802], ["Si", 0.1234, 0.3907, 0.0412], ["Ge", 0.3686, 0.134, 0.0374], ["Si", 0.1106, 0.8658, 0.0416], ["Ge", 0.3907, 0.6345, 0.0397], ["Si", 0.6299, 0.3742, 0.0375], ["Ge", 0.8876, 0.1029, 0.0386], ["Si", 0.6302, 0.8874, 0.041], ["Ge", 0.8708, 0.6223, 0.0375], ["Si", 0.0219, 0.2903, 0.9911], ["Ge", 0.1753, 0.0477, 0.0094], ["Si", 0.9672, 0.7703, 0.998], ["Ge", 0.269, 0.4983, 0.9997], ["Si", 0.4832, 0.2768, 0.998], ["Ge", 0.7636, 0.9899, 0.9939], ["Si", 0.5058, 0.7762, 0.9998], ["Ge", 0.7775, 0.4687, 0.9913], ["O", 0.3705, 0.2544, 0.5932], ["N", 0.0232, 0.1373, 0.003], ["N", 0.355, 0.0624, 0.5259], ["O", 0.9001, 0.1569, 0.6175], ["La", 0.3034, 0.8876, 0.6676], ["N", 0.1327, 0.4953, 0.6994], ["La", 0.7541, 0.4995, 0.4749], ["La", 0.0075, 0.7794, 0.4824], ["O", 0.5803, 0.0943, 0.6785], ["O", 0.8439, 0.0243, 0.6972], ["O", 0.116, 0.3087, 0.9541], ["N", 0.6218, 0.1111, 0.4252], ["N", 0.0937, 0.8923, 0.7134], ["O", 0.9721, 0.253, 0.7061], ["La", 0.8858, 0.8502, 0.7384], ["O", 0.4788, 0.2163, 0.7831], ["La", 0.1592, 0.646, 0.7461], ["La", 0.2908, 0.5443, 0.6583], ["N", 0.4575, 0.96, 0.4471], ["N", 0.8739, 0.8707, 0.9766], ["O", 0.8582, 0.8698, 0.4217], ["O", 0.8004, 0.4334, 0.652], ["O", 0.2371, 0.7778, 0.8074], ["La", 0.7572, 0.3248, 0.9098], ["La", 0.6034, 0.6405, 0.8432], ["O", 0.1605, 0.9808, 0.6183], ["O", 0.5734, 0.4205, 0.8781], ["La", 0.8953, 0.4618, 0.7175], ["La", 0.6527, 0.8979, 0.6454], ["La", 0.8812, 0.1627, 0.7618], ["O", 0.5391, 0.2788, 0.5214], ["N", 0.4599, 0.9472, 0.6175], ["O", 0.7036, 0.2513, 0.7341], ["La", 0.5185, 0.4151, 0.567], ["N", 0.5913, 0.6943, 0.6088], ["O", 0.6635, 0.142, 0.8776], ["La", 0.8427, 0.3441, 0.5829], ["O", 0.2373, 0.1529, 0.6896], ["O", 0.9561, 0.4443, 0.4466], ["La", 0.7644, 0.7422, 0.9252], ["La", 0.7512, 0.7185, 0.561], ["O", 0.9885, 0.9156, 0.7927], ["N", 0.2501, 0.7654, 0.4642], ["O", 0.4204, 0.8697, 0.9752], ["O", 0.4033, 0.0749, 0.8838], ["O", 0.1047, 0.1452, 0.8861], ["O", 0.9586, 0.2359, 0.5343], ["La", 0.2541, 0.9775, 0.4709], ["N", 0.2517, 0.5587, 0.9506], ["N", 0.0679, 0.9441, 0.5339], ["O", 0.9105, 0.3634, 0.7821], ["O", 0.4103, 0.6655, 0.8828], ["La", 0.4515, 0.2076, 0.4699], ["N", 0.8797, 0.8402, 0.5967], ["La", 0.2544, 0.5742, 0.4926], ["O", 0.4699, 0.5553, 0.7923], ["La", 0.3895, 0.8647, 0.8549], ["La", 0.1896, 0.9678, 0.7656], ["O", 0.7303, 0.4823, 0.5448], ["O", 0.2729, 0.726, 0.6205], ["La", 0.5445, 0.3983, 0.7476], ["La", 0.0031, 0.0148, 0.9278], ["O", 0.5759, 0.6918, 0.9687], ["O", 0.8126, 0.7024, 0.4943], ["O", 0.0974, 0.6578, 0.5284], ["La", 0.7287, 0.9336, 0.8421], ["O", 0.1716, 0.8611, 0.8943], ["La", 0.1982, 0.111, 0.5644], ["O", 0.8973, 0.905, 0.8861], ["O", 0.6585, 0.2587, 0.5995], ["N", 0.6115, 0.8582, 0.8952], ["N", 0.8925, 0.3552, 0.9744], ["N", 0.1061, 0.6183, 0.4274], ["N", 0.4659, 0.4152, 0.68], ["O", 0.0297, 0.702, 0.96], ["O", 0.5686, 0.5211, 0.4459], ["O", 0.3918, 0.9305, 0.7334], ["La", 0.4928, 0.5254, 0.9345], ["O", 0.3829, 0.3791, 0.9833], ["La", 0.5533, 0.0177, 0.931], ["La", 0.4282, 0.7702, 0.5764], ["O", 0.33, 0.6877, 0.7039], ["La", 0.9915, 0.2291, 0.4686], ["La", 0.2415, 0.7769, 0.9486], ["O", 0.1749, 0.4589, 0.7891], ["La", 0.6556, 0.9049, 0.4717], ["N", 0.5461, 0.826, 0.8105], ["La", 0.0391, 0.798, 0.8473], ["La", 0.034, 0.065, 0.6677], ["La", 0.6346, 0.5657, 0.664], ["La", 0.271, 0.2019, 0.9227], ["O", 0.3948, 0.5699, 0.5423], ["N", 0.7246, 0.5132, 0.9421], ["N", 0.3712, 0.3896, 0.4304], ["La", 0.7503, 0.214, 0.6674], ["O", 0.9517, 0.6398, 0.7569], ["O", 0.0948, 0.5838, 0.8645], ["La", 0.494, 0.2392, 0.8495], ["N", 0.2071, 0.2133, 0.4572], ["La", 0.9241, 0.5317, 0.8221], ["La", 0.0474, 0.5017, 0.9275], ["La", 0.0868, 0.7968, 0.5848], ["La", 0.8784, 0.0225, 0.5615], ["La", 0.1687, 0.309, 0.7316], ["O", 0.1051, 0.1668, 0.781], ["O", 0.7783, 0.2852, 0.4528], ["La", 0.2926, 0.5398, 0.8387], ["O", 0.7422, 0.0062, 0.7765], ["N", 0.6751, 0.9317, 0.537], ["La", 0.527, 0.0881, 0.5649], ["N", 0.8078, 0.6833, 0.851], ["O", 0.6403, 0.7831, 0.6988], ["O", 0.0211, 0.0112, 0.4468], ["O", 0.1996, 0.0201, 0.958], ["O", 0.9303, 0.3803, 0.8755], ["La", 0.4932, 0.7422, 0.7492], ["La", 0.4128, 0.2073, 0.6555], ["La", 0.566, 0.0598, 0.7464], ["O", 0.5299, 0.2322, 0.9551], ["O", 0.2883, 0.3339, 0.8668], ["O", 0.6894, 0.533, 0.7288], ["La", 0.094, 0.2811, 0.8372]]}, "definitions": "The barrier for holes is the channel's valence edge less the insulator's, and that for electrons is the insulator's conduction edge less the channel's. By our own rule, the glass's valence edge passes over one filled level for every 20 anions, which in oxides usually puts it 0.2 to 0.7 eV under the highest, and with nitrogen can put it further. Its conduction edge passes over up to as many empty levels that are spread over fewer than ten atoms.", "notes_on_the_results": {"why_null": "Most of this design's stacks have no gap, so charge can cross their interfaces and pin the line-up. The mean barriers are left null, as are those of each stack with no gap."}, "run_times": ["r²SCAN and HSE06 on the channel's crystal in our DFT code (8 atoms): 40 s on 16 vCPUs (AMD EPYC).", "melt, quench and vibrations of the glass with PET-MAD, 6 runs (92 atoms): 809 to 1,671 s each on 4 vCPUs (AMD EPYC, Intel Xeon).", "r²SCAN relaxation of the glass in our DFT code, 6 runs (92 atoms): 412 to 1,314 s each on 16 vCPUs (AMD EPYC).", "levels of the glass in our DFT code, once with HSE06 and twice with dielectric-dependent PBE0, 6 runs (92 atoms): 327 to 481 s each on 16 vCPUs (AMD EPYC).", "melt and quench of the insulator on the channel with PET-MAD, 10 runs (210 atoms): 487 to 1,163 s each on 16 vCPUs (AMD EPYC, Intel Xeon).", "r²SCAN relaxation of the stack in our DFT code, 10 runs (210 atoms): 398 to 913 s each on 16 vCPUs (AMD EPYC, Intel Xeon)."]}